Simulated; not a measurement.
{"series": "Guests making the same hops into vacancies of amorphous WN, in which only the guest changes", "guest": "Ru", "host": "amorphous WN", "what": "One Ru atom on a site of W, hopping into a vacancy of that site's element beside it. A real glass needn't diffuse by vacancies, which can close up, above all when it's warm.", "method": "Plane-wave PAW DFT in our DFT code, in neutral cells at the host's own lattice, with a Gaussian smearing of 0.1 eV and no vibrational terms. r²SCAN relaxed the atoms to about 0.025 eV/Å, and ran climbing-image elastic bands to 0.06, at the one k-point (¼, ¼, ¼) and without the program's default test that a top has only one unstable direction. Its energies are single points with a search for lower electronic states, on a shifted 2×2×2 mesh, with a smooth cutoff centred on 510 eV, and are extrapolated to no smearing. PBEsol and RPBE have the same structures, scaled to the host's volume in that functional, with no relaxation or search of their own, so a very low barrier can come out negative. They start from r²SCAN's state, or for a foreign guest from V to Ni afresh, with a moment on it.", "search": "The learned potential PET-MAD-S 1.6 tried 24 random vacancies, each with up to three of its nearest like atoms. 24 stayed open at both ends of a hop with a barrier, and each took its easiest such hop. r²SCAN ran 12 of them for the host's own atom, and these are among those that it confirmed. So they aren't a fair sample of all its sites, and probably favour that atom over a guest. A guest starts from that atom's band. The potential also relaxed three bowed paths for it, and r²SCAN ran the lowest that went another way, if that was about as low. Other neighbours' hops, and the vacancy's way back round the guest, weren't tried.", "definitions": "The substitution energy is that of exchanging a host atom for the guest, with both elements as reservoirs. It and the binding count from any lower state to which the host relaxed once its atom was put back (host_settled_by_eV). A vacancy's formation energy is against its own element too. The binding is positive where the guest makes the vacancy cheaper to form. The barrier is the path's top over its start. The activation over the host's own atom is the guest's barrier, less that atom's on the same hop and less the binding. An element's reference is its crystal, relaxed in each functional: hexagonal close-packed Ru; body-centred cubic W. A rate is (kT/h) exp(−barrier/kT), with that prefactor assumed, for a guest that is already at the start. It ignores the hop back, and so is no rate of diffusion. Neighbours lie within 0.45 Å of the sum of the two covalent radii. Charges and volumes are Bader's, and are null where the program warned of unstable basins at or beside the guest, and for Be, whose charges proved erratic. Moments are Hirshfeld's, and in a host that is otherwise no magnet a small one on the cell alone may be an artefact. atoms_near lists those within 3.6 Å of the guest, by their x, y and z from it in Å. band is at the one k-point, and gives each image's distance of the guest from its start in Å, and its energy in eV. Of the other bands, an unfinished one was usually stopped as too high, so its top is no saddle, and one to no well ends under 0.05 eV below its top. band's_warnings are the program's own codes. estimated_change_at_a_relaxed_volume_eV comes from the pressures and the bulk modulus, and isn't included in any value.", "lab_check": "This sort of host hasn't been checked. In metallic glasses, changes between guests in the main method's mean activation over the host's own atom missed those in measured activation energies of diffusion by 105% of their size.", "known_errors": "Sites differ, and one guest's barriers in one host scatter by a median 60% of their mean. A missed path leaves a barrier too high. Twice as many bowed paths from another seed moved 48 barriers by a mean of 0.000 eV (0.0% of their mean size). Going from the one k-point to the mesh moved 1309 barriers of voids and vacancies by a mean of 0.05 eV (5% of their mean size), and a 3×3×3 mesh then moved 16 voids' barriers by a mean of 0.02 eV (1% of their mean size). VASP's r²SCAN, on the same structures, differed from 23 barriers by a mean of 0.005 eV (0.5% of their mean size). The test of a top's order left 13 voids' barriers unchanged, 12 of them in metallic glasses. Three more, in trial cells of nitrides, gave no comparison, as the repeat found a lower start. No larger cell was tried.", "the_host": {"cells": "3 periodic cells with no surface, chosen from four or five for a low energy and no strong Bragg peak, though so small a cell can be partly ordered or demixed. Learned potentials quenched them from the melt (NEP89, under 1 GPa, at about 200 and 500 K/ps; PET-MAD-S 1.6 at about 300 K/ps), with springs to keep hot anions from pairing. The learned PET-MAD-S 1.6 annealed each briefly and kept whichever of 360 or more local disturbances, swaps of unlike atoms among them, lowered it, and r²SCAN relaxed it to about zero stress. Such a glass can still settle further, and a deposited film can be more porous, less pure or crystalline.", "atoms_in_a_cell": {"N": 56, "W": 56}, "in_r²SCAN_without_spin": {"density_g_cm3": 14.01, "one_cell's_rough_bulk_modulus_GPa": 280, "states_at_the_Fermi_level_per_eV_and_atom": 0.3, "mean_Bader_charges_e": {"N": -1.47, "W": 1.47}}}, "over_the_hops": {"on_W_sites": {"substitution_energy_eV": {"count": 4, "mean": {"r²SCAN": 0.93, "PBEsol": 1.13, "RPBE": 0.89}, "r²SCAN's_range": [0.43, 1.23], "r²SCAN's_standard_error": 0.19, "methods'_agreement_beyond_0.05_eV": {"on_each_member's_sign": {"agree": 4, "disagree": 0}, "on_each_pair's_order": {"agree": 5, "disagree": 1}}}, "binding_to_the_vacancy_eV": {"count": 3, "mean": {"r²SCAN": -0.34, "PBEsol": -0.23, "RPBE": -0.26}, "r²SCAN's_range": [-0.86, 0.11], "r²SCAN's_standard_error": 0.28, "methods'_agreement_beyond_0.05_eV": {"on_each_member's_sign": {"agree": 3, "disagree": 0}, "on_each_pair's_order": {"agree": 3, "disagree": 0}}}, "barrier_eV": {"count": 4, "mean": {"r²SCAN": 0.72, "PBEsol": 0.77, "RPBE": 0.75}, "r²SCAN's_range": [0.55, 0.93], "r²SCAN's_standard_error": 0.08, "methods'_agreement_beyond_0.05_eV": {"on_each_member's_sign": {"agree": 4, "disagree": 0}, "on_each_pair's_order": {"agree": 4, "disagree": 0, "too_close_to_tell": 2}}}, "activation_over_the_host's_own_atom_eV": {"count": 3, "mean": {"r²SCAN": -0.1, "PBEsol": -0.19, "RPBE": -0.13}, "r²SCAN's_range": [-0.33, 0.33], "r²SCAN's_standard_error": 0.22, "methods'_agreement_beyond_0.05_eV": {"on_each_member's_sign": {"agree": 3, "disagree": 0}, "on_each_pair's_order": {"agree": 2, "disagree": 0, "too_close_to_tell": 1}}}}}, "hops": [{"hop": 1, "cell": 1, "between_sites_of": "W", "barrier_eV": {"r²SCAN": 0.66, "PBEsol": 0.62, "RPBE": 0.53}, "end_over_start_eV": {"r²SCAN": -0.46, "PBEsol": -0.65, "RPBE": -0.36}, "substitution_energy_eV": {"r²SCAN": 0.43, "PBEsol": 0.7, "RPBE": 0.42}, "binding_to_the_vacancy_eV": {"r²SCAN": 0.11, "PBEsol": 0.13, "RPBE": 0.14}, "activation_over_the_host's_own_atom_eV": {"r²SCAN": -0.31, "PBEsol": -0.36, "RPBE": -0.4}, "barrier_of_the_host's_own_atom_eV": {"r²SCAN": 0.86, "PBEsol": 0.86, "RPBE": 0.79}, "vacancy's_formation_energy_with_no_guest_eV": {"PBEsol": 2.28, "RPBE": 1.37}, "log10_of_the_hop's_rate_per_s": {"100 °C": {"r²SCAN": 4.0, "PBEsol": 4.5, "RPBE": 5.7, "spread": 1.7}, "400 °C": {"r²SCAN": 8.2, "PBEsol": 8.5, "RPBE": 9.2, "spread": 1.0}}, "in_r²SCAN": {"with_no_vacancy": {"distance_from_the_site_Å": 0.4, "neighbours": {"N": {"count": 2, "shortest_Å": 1.99, "mean_Å": 2.07}, "W": {"count": 9, "shortest_Å": 2.63, "mean_Å": 2.95}}, "charge_e": 0.15, "volume_Å³": 15.0, "moment_μB": 0.0}, "at_the_start": {"neighbours": {"N": {"count": 3, "shortest_Å": 2.0, "mean_Å": 2.19}, "W": {"count": 8, "shortest_Å": 2.66, "mean_Å": 2.93}}, "charge_e": 0.27, "volume_Å³": 14.9, "moment_μB": 0.0}, "at_the_top": {"neighbours": {"N": {"count": 4, "shortest_Å": 2.0, "mean_Å": 2.3}, "W": {"count": 7, "shortest_Å": 2.59, "mean_Å": 2.97}}, "charge_e": 0.39, "volume_Å³": 16.3, "moment_μB": 0.5, "cell's_moment_μB": 0.5, "moment's_size_in_each_method_μB": {"r²SCAN": 0.5, "PBEsol": 0.0, "RPBE": 0.0}}, "moving_most_across_the_top": "the guest", "at_the_end": {"neighbours": {"N": {"count": 4, "shortest_Å": 2.01, "mean_Å": 2.05}, "W": {"count": 7, "shortest_Å": 2.79, "mean_Å": 3.07}}, "charge_e": 0.82, "volume_Å³": 14.0, "moment_μB": 0.0}, "jump_Å": 2.61, "neighbours_left_behind": 7, "other_atoms_that_moved_over_1_Å": [], "band": [[0.0, 0.0], [0.1, 0.16], [0.2, 0.26], [0.7, 0.45], [1.1, 0.57], [1.6, 0.05], [1.9, -0.15], [2.1, -0.23], [2.4, -0.49], [2.6, -0.57], [2.6, -0.65]], "moved_with_spin": false, "rise_in_the_cell's_pressure_from_start_to_top_GPa": 0.32, "estimated_change_at_a_relaxed_volume_eV": {"barrier": 0.0}}}, {"hop": 2, "cell": 1, "between_sites_of": "W", "barrier_eV": {"r²SCAN": 0.93, "PBEsol": 0.89, "RPBE": 0.98}, "end_over_start_eV": {"r²SCAN": 0.09, "PBEsol": -0.04, "RPBE": 0.01}, "substitution_energy_eV": {"PBEsol": 0.97, "RPBE": 0.78}, "binding_to_the_vacancy_eV": {"r²SCAN": -0.25, "PBEsol": -0.16, "RPBE": -0.19}, "activation_over_the_host's_own_atom_eV": {"r²SCAN": 0.33, "PBEsol": 0.27, "RPBE": 0.44}, "barrier_of_the_host's_own_atom_eV": {"PBEsol": 0.78, "RPBE": 0.73}, "vacancy's_formation_energy_with_no_guest_eV": {"r²SCAN": 1.59, "PBEsol": 1.97, "RPBE": 1.27}, "log10_of_the_hop's_rate_per_s": {"100 °C": {"r²SCAN": 0.3, "PBEsol": 0.9, "RPBE": -0.4, "spread": 1.3}, "400 °C": {"r²SCAN": 6.1, "PBEsol": 6.5, "RPBE": 5.8, "spread": 0.7}}, "in_r²SCAN": {"with_no_vacancy": {"distance_from_the_site_Å": 0.2, "neighbours": {"N": {"count": 4, "shortest_Å": 2.0, "mean_Å": 2.16}, "W": {"count": 8, "shortest_Å": 2.59, "mean_Å": 3.12}}, "charge_e": 0.54, "volume_Å³": 15.8, "moment_μB": 0.0}, "at_the_start": {"neighbours": {"N": {"count": 3, "shortest_Å": 1.89, "mean_Å": 2.0}, "W": {"count": 6, "shortest_Å": 2.67, "mean_Å": 3.08}}, "charge_e": 0.68, "volume_Å³": 16.3, "moment_μB": 0.0, "atoms_near": "N -1.06 -0.59 1.45; N -0.83 -1.01 -1.51; N 1.26 0.67 1.56; W 2.09 1.65 -0.13; N 2.68 -0.24 -0.89; W 0.36 2.43 1.63; W -1.07 0.48 -2.76; W -1.05 -2.61 1.19; N -3.05 1.05 0.01; W -0.27 -3.11 -1.35; W -0.55 3.23 -0.90; N 1.26 -2.35 -2.23; N -2.91 -2.05 -0.02"}, "at_the_top": {"neighbours": {"N": {"count": 3, "shortest_Å": 1.92, "mean_Å": 1.95}, "W": {"count": 7, "shortest_Å": 2.77, "mean_Å": 3.16}}, "charge_e": 0.79, "volume_Å³": 15.6, "moment_μB": 0.0, "atoms_near": "N 0.55 -0.76 1.67; N -1.59 1.13 0.25; N 0.53 -1.21 -1.47; N -1.52 -2.15 0.16; W 0.30 0.38 -2.72; W -2.49 0.89 -1.52; W 0.38 -2.77 1.34; W 0.85 2.89 -0.79; W -1.14 -2.11 -2.16; W 1.81 2.25 1.75; N 0.05 3.18 1.24; N 2.92 0.59 1.71; W -0.45 -0.67 3.35; N -1.77 0.81 2.93"}, "moving_most_across_the_top": "the guest", "at_the_end": {"neighbours": {"N": {"count": 4, "shortest_Å": 1.98, "mean_Å": 2.04}, "W": {"count": 8, "shortest_Å": 2.66, "mean_Å": 3.0}}, "charge_e": 0.59, "volume_Å³": 14.4, "moment_μB": 0.0}, "jump_Å": 2.32, "neighbours_left_behind": 5, "other_atoms_that_moved_over_1_Å": [], "band": [[0.0, 0.0], [0.3, 0.25], [0.9, 0.58], [1.3, 0.71], [1.4, 0.68], [1.4, 0.76], [1.4], [1.9, 0.68], [2.3, 0.22]], "moved_with_spin": false, "rise_in_the_cell's_pressure_from_start_to_top_GPa": -0.22, "estimated_change_at_a_relaxed_volume_eV": {"barrier": -0.01}}}, {"hop": 3, "cell": 2, "between_sites_of": "W", "barrier_eV": {"r²SCAN": 0.55, "PBEsol": 0.64, "RPBE": 0.54}, "end_over_start_eV": {"r²SCAN": -1.41, "PBEsol": -1.29, "RPBE": -1.33}, "substitution_energy_eV": {"r²SCAN": 1.23, "PBEsol": 1.39, "RPBE": 1.22}, "binding_to_the_vacancy_eV": {"r²SCAN": -0.86, "PBEsol": -0.67, "RPBE": -0.73}, "activation_over_the_host's_own_atom_eV": {"r²SCAN": -0.33, "PBEsol": -0.46, "RPBE": -0.43}, "barrier_of_the_host's_own_atom_eV": {"r²SCAN": 1.75, "PBEsol": 1.77, "RPBE": 1.7}, "vacancy's_formation_energy_with_no_guest_eV": {"r²SCAN": 1.21, "PBEsol": 1.61}, "log10_of_the_hop's_rate_per_s": {"100 °C": {"r²SCAN": 5.4, "PBEsol": 4.2, "RPBE": 5.5, "spread": 1.3}, "400 °C": {"r²SCAN": 9.0, "PBEsol": 8.3, "RPBE": 9.1, "spread": 0.8}}, "in_r²SCAN": {"with_no_vacancy": {"distance_from_the_site_Å": 0.2, "neighbours": {"N": {"count": 5, "shortest_Å": 2.03, "mean_Å": 2.13}, "W": {"count": 5, "shortest_Å": 2.59, "mean_Å": 2.82}}, "charge_e": 0.74, "volume_Å³": 13.5, "moment_μB": 0.0}, "at_the_start": {"neighbours": {"N": {"count": 5, "shortest_Å": 1.88, "mean_Å": 2.06}, "W": {"count": 5, "shortest_Å": 2.57, "mean_Å": 3.0}}, "charge_e": 1.06, "volume_Å³": 13.3, "moment_μB": 0.0, "atoms_near": "N -1.84 -0.11 -0.39; N 1.54 -1.12 -0.65; N 0.78 1.43 -1.22; N -0.46 1.10 1.75; N 0.03 -1.78 1.35; W 0.31 2.51 0.42; W 1.90 -1.32 1.45; W 2.63 0.67 -0.72; N 2.24 0.58 2.05; W -3.13 -1.30 -0.02; W 1.26 -2.68 -1.83; N -2.79 -0.91 2.01; W -1.45 -2.38 2.22; W -1.55 0.37 3.23"}, "at_the_top": {"neighbours": {"N": {"count": 4, "shortest_Å": 1.85, "mean_Å": 2.11}, "W": {"count": 7, "shortest_Å": 2.91, "mean_Å": 3.23}}, "charge_e": 0.95, "volume_Å³": 15.6, "moment_μB": 0.6, "cell's_moment_μB": 0.8, "moment's_size_in_each_method_μB": {"r²SCAN": 0.6, "PBEsol": 0.0, "RPBE": 0.0}, "atoms_near": "N -1.32 -0.56 1.17; N 1.11 1.34 0.88; N -0.04 -0.08 -2.03; N 1.77 -1.19 1.48; W 0.74 -1.93 -2.05; W 1.51 -2.67 0.22; N -1.82 2.61 0.12; W 2.90 0.52 1.26; W -1.94 0.13 -2.59; W 0.75 1.54 -2.76; N -1.44 -2.08 -2.15; N 2.54 -1.01 -1.97; W 1.97 2.69 -0.58; W 0.57 2.40 2.52"}, "moving_most_across_the_top": "the guest", "at_the_end": {"neighbours": {"N": {"count": 4, "shortest_Å": 2.02, "mean_Å": 2.09}, "W": {"count": 6, "shortest_Å": 2.62, "mean_Å": 2.87}}, "charge_e": 0.58, "volume_Å³": 14.2, "moment_μB": 0.0}, "jump_Å": 2.93, "neighbours_left_behind": 7, "other_atoms_that_moved_over_1_Å": [], "band": [[0.0, 0.0], [0.4, 0.12], [1.0, 0.39], [1.5, 0.19], [1.6, 0.08], [1.7, 0.22], [2.0, 0.62], [2.4, -0.18], [2.8, -1.29], [2.9, -1.46]], "moved_with_spin": false, "rise_in_the_cell's_pressure_from_start_to_top_GPa": -0.48, "estimated_change_at_a_relaxed_volume_eV": {"barrier": 0.0}}}, {"hop": 4, "cell": 3, "between_sites_of": "W", "no_binding": "The guest's places with and without the vacancy are 1.3 Å apart, so the difference between two sites might count as binding.", "doubts": ["At the start, the guest lies over 1 Å from its place in the hop of the host's own atom."], "barrier_eV": {"r²SCAN": 0.74, "PBEsol": 0.92, "RPBE": 0.93}, "end_over_start_eV": {"r²SCAN": 0.67, "PBEsol": 0.86, "RPBE": 0.79}, "substitution_energy_eV": {"r²SCAN": 1.22, "PBEsol": 1.45, "RPBE": 1.15}, "barrier_of_the_host's_own_atom_eV": {"r²SCAN": 1.4, "PBEsol": 1.37, "RPBE": 1.48}, "vacancy's_formation_energy_with_no_guest_eV": {"r²SCAN": 0.33, "PBEsol": 0.96, "RPBE": -0.12}, "log10_of_the_hop's_rate_per_s": {"100 °C": {"r²SCAN": 2.9, "PBEsol": 0.5, "RPBE": 0.4, "spread": 2.5}, "400 °C": {"r²SCAN": 7.6, "PBEsol": 6.3, "RPBE": 6.2, "spread": 1.4}}, "in_r²SCAN": {"with_no_vacancy": {"distance_from_the_site_Å": 0.1, "neighbours": {"N": {"count": 5, "shortest_Å": 2.09, "mean_Å": 2.12}, "W": {"count": 7, "shortest_Å": 2.51, "mean_Å": 3.0}}, "charge_e": 0.74, "volume_Å³": 13.1, "moment_μB": 0.0}, "at_the_start": {"neighbours": {"N": {"count": 3, "shortest_Å": 1.91, "mean_Å": 1.96}, "W": {"count": 5, "shortest_Å": 2.63, "mean_Å": 2.88}}, "charge_e": 0.63, "volume_Å³": 16.0, "moment_μB": 0.0}, "at_the_top": {"neighbours": {"N": {"count": 5, "shortest_Å": 1.96, "mean_Å": 2.13}, "W": {"count": 7, "shortest_Å": 3.04, "mean_Å": 3.22}}, "volume_Å³": 13.8, "moment_μB": 0.0, "atoms_near": "N -1.71 0.48 -0.83; N 0.73 1.53 0.98; N -1.25 -0.95 1.32; N 1.12 0.78 -1.68; N 1.40 -0.79 1.91; N 1.17 -2.59 -0.05; N -0.72 -1.98 -2.16; W 0.11 -2.30 1.98; W 0.61 2.96 -0.39; W -3.02 -0.18 0.78; W 0.62 -0.66 -3.04; W 2.53 0.94 1.92; W -2.07 -0.39 -2.58; W 3.07 0.45 -1.66"}, "moving_most_across_the_top": "N, 2.2 Å from the guest", "at_the_end": {"neighbours": {"N": {"count": 5, "shortest_Å": 2.01, "mean_Å": 2.05}, "W": {"count": 5, "shortest_Å": 2.6, "mean_Å": 2.89}}, "charge_e": 1.12, "volume_Å³": 12.4, "moment_μB": 0.0}, "jump_Å": 1.64, "neighbours_left_behind": 3, "other_atoms_that_moved_over_1_Å": [], "band": [[0.0, 0.0], [0.1, 0.14], [0.4, 0.81], [1.2, 0.52], [1.4, 0.56], [0.9], [0.9, 0.68], [1.3, 0.67], [1.6, 0.28], [1.5, 0.73], [1.6, 0.66]], "band_ended_unconverged_with_forces_eV_Å": {"at_its_top": 0.006, "largest": 0.202}, "moved_with_spin": false, "rise_in_the_cell's_pressure_from_start_to_top_GPa": -0.49, "estimated_change_at_a_relaxed_volume_eV": {"barrier": 0.0}}}], "run_times": ["r²SCAN relaxations and elastic bands in our DFT code, for a hop into a vacancy, 8 runs (111 atoms): 33 to 143 s each on one H200.", "searches for lower electronic states, and single points in r²SCAN, PBEsol and RPBE, in our DFT code, 13 runs (111 to 112 atoms): 29 to 101 s each on one H200.", "a search for paths on the learned potential PET-MAD-S 1.6, 4 runs (111 atoms): 384 to 732 s each on 4 vCPUs (AMD EPYC, Intel Xeon).", "r²SCAN relaxations in our DFT code, of a guest on the host's site, 4 runs (112 atoms): 157 to 208 s each on 8 vCPUs (AMD EPYC).", "r²SCAN relaxation of an element's crystal in our DFT code, 2 runs (1 to 2 atoms): 9 to 12 s each on 8 vCPUs (AMD EPYC).", "PBEsol relaxation of an element's crystal in our DFT code, 2 runs (1 to 2 atoms): 7 to 9 s each on 8 vCPUs (AMD EPYC).", "RPBE relaxation of an element's crystal in our DFT code, 2 runs (1 to 2 atoms): 8 s each on 8 vCPUs (AMD EPYC).", "searches for lower electronic states, and single points in r²SCAN, PBEsol and RPBE, in our DFT code, 2 runs (112 atoms): 30 to 36 s each on one H100."]}